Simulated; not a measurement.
{"formula": "ZrSiO4", "space_group": "I4_1/amd", "property": "point defect", "of": {"defect": "Si on Zr's site"}, "method": {"name": "DD-RSH-CAM supercell at one k-point, with the atoms relaxed from where r²SCAN left them after a search in PBEsol, and corrected for its size, with r²SCAN's changes of energy in a larger supercell of 252 atoms", "program": "VASP 6.6.1, with our DFT code for the band gap and the permittivities, and pydefect 0.10.1 for the correction", "known_error": "This sort of defect wasn't checked systematically, but donors' levels deeper than 0.1 eV were 0.4 eV from measured ones on average, and anion vacancies' 0.2 eV; those tests had no larger supercell and no relaxation in the hybrid."}, "notes": ["Charges from +4 to −2 were calculated, in a supercell of 96 atoms whose images lie 11.1 Å apart. There, at one mean-value k-point, away from Γ, VASP relaxed 28 defect structures with PBEsol, and then, with r²SCAN, the best at each charge that the defect held. A relaxation stops, often at its first step in the second functional, once it is predicted to gain under 4 meV more in the first or 8 meV in the second, and that gain is counted. One that runs out of steps may have up to 50 meV left. The size correction (after Kumagai and Oba) uses a static permittivity of 11.9 to 12.6 by axis.", "An electron that might trap itself beside it wasn't sought. This Si has no valence electron left to give once the defect's charge is 0, so at +2 the further holes are on the host's atoms, some of which may have formed a new bond. Only the nearest neighbours are listed, so longer bonds may be left out.", "The remaining notes are on the crystal's structure and ground state.", "The gap in r²SCAN is typically 20 to 30% too narrow, by our tests."], "caution": "Some of these results are doubtful; see the notes after them.", "structure": {"origin_choice": 2, "cell": {"a": 6.624, "c": 5.989}, "sites": [["Zr", "4a", 0, 0.75, 0.125], ["Si", "4b", 0, 0.25, 0.375], ["O", "16h", 0, 0.066, 0.1959]], "relaxed_in": "r²SCAN", "starting_structure": "a measured one from the Crystallography Open Database"}, "values": {"host_band_gap_eV": 8.02, "stable_charges": null, "transition_levels": [{"charges": "+3/+2", "above_valence_band_eV": null, "below_conduction_band_eV": null}, {"charges": "+2/0", "above_valence_band_eV": null, "below_conduction_band_eV": null}, {"charges": "0/-1", "above_valence_band_eV": 5.98, "below_conduction_band_eV": 2.04}, {"charges": "-1/-2", "above_valence_band_eV": 6.28, "below_conduction_band_eV": 1.74}]}, "ground_state": {"method": "r²SCAN", "program": "our DFT code", "energy_above_hull_meV_per_atom": 0, "magnetic_order": "none"}, "notes_on_the_results": {"notes": ["VASP then relaxed the perfect cell and eight of the defect's structures in DD-RSH-CAM, on the same lattice. The perfect cell's atoms moved by up to 0.01 Å, which gained 0.09 eV, and the defect's structures were given the same moves beforehand. The valence-band top is the perfect cell's highest level, moved by r²SCAN's step from its k-point to the true top. The gap of 8.02 eV is DD-RSH-CAM's by our DFT code on r²SCAN's structure, less the 0.02 eV by which relaxing narrowed it at the cell's k-point. DD-RSH-CAM's share of exact exchange falls from 100% at short range to 26% at long range, which is the inverse of the crystal's electronic permittivity, and is half way between at 0.3 Å. Where a band edge is made of d levels whose shell isn't full, DD-RSH-CAM's gap can be far too wide: by 1 to 3 eV in the monoxides from MnO to NiO (Liu et al., 2020, J. Phys.: Condens. Matter 32, 015502). In our tests it is 0.7 eV too wide in TiO₂, whose shell is empty, and in LiCoO₂, whose cobalt has no moment, it is 6.5 eV where HSE06 gives 4.2.", "The study in r²SCAN has these doubts. The closed shell at a charge of +2 came out unstable beside a stable open one, from whose structure it wasn't started. So a lower form or spin of it may have been missed, and its energy and levels aren't settled. By this method a hole also traps itself in the perfect crystal, by 0.32 eV, so no more than the rest of its depth binds it to the defect. The hybrid started only from its structures, so a level beside a charge of +2 isn't settled here either.", "With r²SCAN, VASP also relaxed the states that are stable or nearly so in a larger supercell, of 252 atoms whose images lie 14.5 Å apart, and corrected them likewise. That changed their energies by +0.22 eV at +3, +0.23 eV at +2, −0.07 eV at +1, −0.20 eV at 0, +0.05 eV at −1 and +0.06 eV at −2. DD-RSH-CAM wasn't run in that cell, and its energies at those charges are given the same changes. A still larger cell might move a level by up to as much again, either way.", "As the Fermi level rises through the gap, the defect's charge seems to go from +3 to +2, then 0, then −1, then −2. (+3/+2) isn't settled, and came out 1.90 eV above the valence-band top and 6.12 eV below the conduction-band bottom. (+2/0) isn't settled, and came out 2.06 eV above the valence-band top and 5.96 eV below the conduction-band bottom. It takes more than one electron at once (negative U), and there the charge +1 lies 0.21 eV higher. (0/−1) lies 5.98 eV above the valence-band top and 2.04 eV below the conduction-band bottom. (−1/−2) lies 6.28 eV above the valence-band top and 1.74 eV below the conduction-band bottom.", "Counting from the valence-band top, the study from r²SCAN's energies, in HSE06's gap of 6.4 eV, has (+3/+1) unsettled at 0.62 eV; (+1/0) at 1.10 eV; (0/−1) at 5.05 eV; (−1/−2) at 5.44 eV. That puts (+1/0) 5.35 eV, (0/−1) 1.40 eV and (−1/−2) 1.01 eV below HSE06's conduction-band bottom. That study's energy at a charge of +1 isn't plain r²SCAN's, whose self-interaction tends to spread a carrier. The trapped hole's energy is taken from its orbital, as calculated in the same structure without that carrier. Not all of that study's levels are settled.", "At a charge of 0, it has 5 O at 1.70 to 1.87 Å, where Zr had 8 O at 2.14 to 2.27 Å (of which 3 O are now 2.78 to 3.08 Å away), and lies 0.8 Å off the site. At a charge of −1, with one unpaired electron and 61% of the atoms' spin on one Si, it has 4 O at 1.69 to 2.40 Å, where Zr had 8 O at 2.14 to 2.27 Å (of which 4 O are now 2.67 to 2.99 Å away), and lies 0.7 Å off the site. At a charge of −2, it has 4 O at 1.85 to 2.40 Å, where Zr had 8 O at 2.14 to 2.27 Å (of which 4 O are now 2.63 to 2.80 Å away), and lies 0.5 Å off the site. At a charge of +2, it has 5 O at 1.65 to 1.83 Å, where Zr had 8 O at 2.14 to 2.27 Å (of which 3 O are now 2.64 to 2.98 Å away), and lies 0.8 Å off the site, and one O atom has moved 1.3 Å towards the defect's site. At a charge of +3, with one unpaired electron and 83% of the atoms' spin on one O, it has 5 O at 1.65 to 1.85 Å, where Zr had 8 O at 2.14 to 2.27 Å (of which 3 O are now 2.62 to 2.97 Å away), and lies 0.8 Å off the site, and one O atom has moved 1.4 Å towards the defect's site.", "At a charge of +4 the run of a structure that isn't among the stable ones in r²SCAN didn't finish soundly, and is left out.", "The defect's own relaxation in DD-RSH-CAM gained 0.21 eV at +3, 0.17 eV at +2, 0.10 eV at +1, 0.44 eV at 0, 0.10 eV at −1 and 0.08 eV at −2. With self-interaction taken out, the study in r²SCAN traps a hole 1.10 eV from the valence-band top, at a charge of +1. Methods can differ by half an eV or more on such a carrier, even on one structure.", "The following capture's numbers are only for information, and aren't settled, since one of its two states isn't counted as stable. At a charge of +2 the defect can capture an electron from the conduction-band bottom, which frees 5.75 eV. The atoms then move, by 12.0 amu^½ Å in mass-weighted distance, and give 4.65 eV to phonons, so the emission peaks at 1.10 eV. Of that relaxation, 0.22 eV is the correction for the cell's size, mostly for the ions' polarisation beyond it. The motion and its forces are only those within the cell. By the forces that set off that motion, the phonons' mean energy is 34 meV, and so the Huang–Rhys factor is 136. That makes the band 0.94 eV wide at half its height in the cold, and 1.23 eV at 300 K. The two states' parabolas cross 0.06 eV up, which is the classical barrier to capture without light. Any error in DD-RSH-CAM's gap passes into these energies. This capture is at the level (+2/+1), 2.27 eV above the valence-band top and 5.75 eV below the conduction-band bottom. That isn't among the levels above, since the state at a charge of +1 misses being stable by 0.21 eV where it comes nearest. In that state, with one unpaired electron and 86% of the atoms' spin on one O, it has 5 O at 1.68 to 1.92 Å, where Zr had 8 O at 2.14 to 2.27 Å (of which 3 O are now 2.81 to 3.09 Å away), and lies 0.8 Å off the site."]}, "run_times": {"this_property": ["Our DFT code, r²SCAN DFPT permittivity and Born charges with their ground state (12 atoms, 4×4×4 k-mesh, further k-points of its own for the field's response): 9 s on 4 vCPUs (AMD EPYC).", "Our DFT code, RPA@r²SCAN dielectric matrix at one q-point with its ground state (12 atoms, 4 k-points, 1,179 empty bands, 150 eV screening cutoff): 14 s on 16 vCPUs (AMD EPYC).", "Our DFT code, DD-RSH-CAM single point (12 atoms, 45 k-points): 11 s on 16 vCPUs (AMD EPYC).", "Our DFT code, DD-RSH-CAM's screened stand-in single point with band energies (12 atoms, 45 k-points, bands at 5 k-points): 34 s on 16 vCPUs (AMD EPYC).", "Our DFT code, r²SCAN single point (12 atoms, 4×4×4 k-mesh): 5 s on 4 vCPUs (AMD EPYC).", "Our DFT code, HSE06 single point with band energies (12 atoms, 45 k-points, bands at 5 k-points): 21 s on 16 vCPUs (AMD EPYC).", "Our DFT code, r²SCAN single point with band energies (12 atoms, 192 k-points, bands at 4 k-points): 8 s on 4 vCPUs (AMD EPYC).", "Our DFT code, r²SCAN DFPT Γ-point phonons, permittivity and Born charges with their ground state (12 atoms, 4×4×4 k-mesh, further k-points of its own for the field's response): 8 s on 16 vCPUs (AMD EPYC).", "pydefect, finite-size charge corrections, 54 runs: 1 to 4 s each on 4 vCPUs, summing to 2.2 min.", "Its runs, timed or not, include those on the perfect crystal, and the semilocal search for the defect's structures."]}}